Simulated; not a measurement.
{"formula": "CrNi2Ir2", "space_group": "Immm", "property": "Bader charges", "method": {"name": "r²SCAN, with Bader's analysis of the density", "program": "our DFT code", "known_error": "In our tests on over 100 crystals, our DFT code's and VASP's mean charges of an element differed by 0.01 e in the median, and by about 0.3 e at most, in perchlorates, where our DFT code's match a calculation with all the electrons."}, "notes": ["A Bader charge is not an oxidation state: in a salt it's usually smaller, and in an alloy it also counts how the atoms share the space.", "Our own script averages the atoms' charges, and gives any maximum of the density on a bond between two like atoms of a non-metal or metalloid to those atoms.", "Electrons between the atoms, as in an electride, count as an atom's unless the density has a maximum there.", "The values leave out spin–orbit coupling.", "The remaining notes are on the crystal's structure and ground state.", "r²SCAN puts the magnetic metals Cr, Fe and Co too low in energy beside many of their compounds, so one that has been made can seem unstable, most of all where that element is among its competing phases.", "r²SCAN can give a metal moments that are too large, or that the real one lacks, and can choose the wrong order."], "structure": {"cell": {"a": 2.652, "b": 3.603, "c": 13.059}, "sites": [["Cr", "2a", 0, 0, 0], ["Ni", "4i", 0, 0, 0.2042], ["Ir", "4i", 0, 0, 0.3972]], "relaxed_in": "r²SCAN", "starting_structure": "a calculated one from the Alexandria database"}, "values": {"mean_charges_e": {"Cr": 1.02, "Ni": 0.15, "Ir": -0.66}, "mean_basin_volumes_Å3": {"Cr": 8.9, "Ni": 10.3, "Ir": 16.4}}, "ground_state": {"method": "r²SCAN", "program": "our DFT code", "energy_above_hull_meV_per_atom": 91, "magnetic_order": "antiferromagnetic"}, "run_times": {"this_property": ["Our DFT code, r²SCAN single point with Bader charges (10 atoms, 756 k-points, spin-polarised): 50 s on 16 vCPUs (AMD EPYC)."]}}